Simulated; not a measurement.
{"formula": "As2S3", "space_group": "P2_1/c", "property": "relaxed structure and ground state", "method": {"name": "r²SCAN", "program": "VASP 6.6.1", "in_general": "The crystal is relaxed with density functional theory in VASP, a plane-wave PAW code, using r²SCAN, a meta-GGA functional, with spin. DFT starts from a learned potential's guess (PET-MAD or PET-OMat) where that lies near the starting structure, and from the starting structure too where the guess goes far. A few collinear magnetic orders are tried wherever a moment survives, and the relaxation keeps the starting symmetry unless such an order lowers it. All this is at 0 K, for perfectly ordered crystals, without zero-point energy, spin–orbit coupling, a Hubbard U or long-range dispersion forces. VASP gives the energies, forces and stresses, and our own optimiser moves the atoms and the cell, with the stress corrected for the finite cutoff."}, "structure": {"cell": {"a": 4.472, "b": 10.093, "c": 12.203, "beta": 111.02}, "sites": [["As", "4e", 0.0874, 0.3088, 0.2323], ["As", "4e", 0.3708, 0.179, 0.0166], ["S", "4e", 0.0493, 0.7146, 0.1217], ["S", "4e", 0.1663, 0.1129, 0.1543], ["S", "4e", 0.3906, 0.6297, 0.9022]], "relaxed_in": "r²SCAN", "starting_structure": "a measured one from the Crystallography Open Database", "before_relaxation": {"space_group": "P2_1/c", "cell": {"a": 4.256, "b": 9.577, "c": 12.191, "beta": 109.75}, "sites": [["As", "4e", 0.098, 0.3083, 0.2353], ["As", "4e", 0.374, 0.1788, 0.0132], ["S", "4e", 0.0634, 0.7065, 0.1223], ["S", "4e", 0.1627, 0.1028, 0.1526], ["S", "4e", 0.3934, 0.6213, 0.9015]]}}, "values": {"volume_Å3_per_atom": 25.71, "density_g_per_cm3": 3.18, "formation_energy_eV_per_atom": -0.17, "cohesive_energy_eV_per_atom": 3.07, "band_gap_eV": 2.3, "least_direct_gap_eV": 2.5, "magnetic_order": "none"}, "measured": ["Measured at an unlisted temperature: a = 4.256 Å, b = 9.577 Å, c = 12.191 Å and β = 109.75° (Mullen and Nowacki, Zeitschrift für Kristallographie 136, 48, 1972; COD 9008211). The relaxed volume is 9.9% larger. In the measured cell, the relaxed fractional coordinates put every atom within 0.10 Å of its measured place."], "notes_on_the_results": {"notes": ["Relaxed As₂S₃: space group P2_1/c, 20 atoms in the primitive cell, 25.71 Å³ per atom, 3.18 g/cm³", "Neighbours: As1 has 3 S (1 at 2.27, 1 at 2.28 and 1 at 2.29 Å) [AsS₃ trigonal pyramid]. As2 has 3 S (1 at 2.26, 1 at 2.28 and 1 at 2.29 Å) [AsS₃ trigonal pyramid]. S1 has 2 As at 2.29 Å (90° apart). S2 has 2 As at 2.28 Å (103° apart). S3 has 2 As at 2.26 and 2.27 Å (105° apart).", "The strongest bonds, judged by their lengths, form layers, and the shortest contact between those is S–S at 3.44 Å.", "DFT ends in this structure both from the starting structure and from a learned potential's guess.", "Formation energy: −0.170 eV per atom, from black As (space group Cmce, not its usual form) and orthorhombic S₈ (space group Fddd).", "Cohesive energy: 3.07 eV per atom, from free atoms. The elements' own are As 2.86, S 2.93.", "Magnetism: no moments survive from a start with parallel spins.", "Band gap (r²SCAN): 2.30 eV, indirect, from a point near k = (0.43, 0, 0.02) to a point near k = (0.06, 0.26, −0.27). The least direct gap is 2.50 eV, at a point near k = (0.01, 0, −0.15). Here k is in the reciprocal axes of the conventional cell."]}, "run_times": {"this_calculation": ["VASP, r²SCAN single point, 2 runs (20 atoms, spin-polarised, light settings): 6.7 min (8 k-points) and 7.8 min (12 k-points) on 4 vCPUs (AMD EPYC).", "The learned potential PET-OMat, finite-difference Hessian to precondition DFT's relaxation, 3 runs (20 atoms): 9 to 11 s each on 4 vCPUs (AMD EPYC), summing to 30 s.", "VASP, r²SCAN relaxation, 3 runs (20 atoms): from 5.0 min (8 k-points, 5 steps) to 13 min (40 k-points, 4 steps) on 16 vCPUs, summing to 25 min.", "VASP, r²SCAN single point with band energies (20 atoms, 20 k-points, bands at 156 k-points): 21 min on 16 vCPUs (Intel Xeon).", "Together these used 13 vCPU-hours."]}}